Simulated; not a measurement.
{"formula": "Cr2AsO6", "space_group": "P4_2/mnm", "property": "magnetocrystalline anisotropy and orbital moments", "method": {"name": "r²SCAN with spin–orbit coupling, by second variation with a local stand-in for r²SCAN's exchange–correlation kernel in the spins' response", "program": "dft", "known_error": "On 20 ferromagnetic metals in our tests, given their measured structures and orders, it had the measured easy direction for 15 and the anisotropy constant within a factor of two for 10, but another order can reverse its sign."}, "notes": ["The finest k-mesh has 1,728 points, with 101 empty bands and a smearing of 0.1 eV.", "An element's sites are numbered as they come in the structure.", "The remaining notes are on the crystal's structure and ground state.", "r²SCAN+U can choose the wrong magnetic order, or give one to a crystal that really has none."], "caution": "The crystal's structure or ground state is in some doubt; see the notes after the results.", "values": {"anisotropy_constant_MJ_per_m3": null}, "structure": {"cell": {"a": 4.417, "c": 8.733}, "sites": [["Cr", "4e", 0, 0, 0.334], ["As", "2a", 0, 0, 0], ["O", "4f", 0.295, 0.295, 0], ["O", "8j", 0.3091, 0.3091, 0.3404]], "relaxed_in": "r²SCAN+U (U = 1 eV on Cr)", "starting_structure": "a calculated one from the Alexandria database"}, "ground_state": {"method": "r²SCAN+U", "program": "dft", "energy_above_hull_meV_per_atom": 8, "magnetic_order": "ferromagnetic"}, "notes_on_the_results": {"notes": ["None of the figures below is given as a value, since it is an oxide or a halide that comes out as a metal, which is often false and then spoils the anisotropy.", "Spin–orbit coupling is added to the collinear state by second variation. In r²SCAN the spin moments within atomic spheres are Cr 2.11, O2 −0.03 μB. This calculation leaves out the U, so its moments and gap differ from the ground state's. The net spin moment gives μ₀M = 0.68 T.", "The spins come out lying in the plane at right angles to c. Along c they cost 0.0219 meV per magnetic atom more, so K = −0.082 MJ/m³, to within about 0.007 from the k-points and their smearing.", "Orbital moments within atomic spheres, in second variation, with the spins along c and then along a, and positive where parallel to the atom's spin: Cr −0.027 and −0.029 μB.", "The remaining notes are on the crystal's structure and ground state.", "The crystal lies 8 meV per atom above another structure of this formula, one from our own calculations in space group P2_1.", "The crystal comes out as a metal with its U, which suits insulators: a U favours moments, and an order of charges or orbitals that would open a gap can be missed."]}, "run_times": {"this_property": ["r²SCAN single point with force-theorem magnetic anisotropy, 2 runs (18 atoms, 216 k-points, spin-polarised): 43 s and 77 s (1,728-point k-mesh for the non-self-consistent bands) on 16 vCPUs (AMD EPYC).", "pymatgen, Ewald sums of magnetic dipoles: 1 s on 4 vCPUs (AMD EPYC).", "Together these used 32 vCPU-minutes."]}}